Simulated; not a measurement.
{"material": "amorphous Al₀.₉Sr₀.₁O₀.₈₈N₀.₃₈ on GaN", "family": "amorphous insulators on GaN and silicon carbide", "design": {"channel": "GaN", "host": "Al", "guest": "Sr", "share": 0.1, "nitrogen": 0.3}, "what": "one periodic stack of amorphous Al₀.₉Sr₀.₁O₀.₈₈N₀.₃₈ and GaN(0001), with two interfaces", "formula": "Al53Ga120Sr6H18N145O57", "method": "Quenched from the melt with the learned potential PET-MAD, and partly relaxed in r²SCAN with the channel's inner planes held. The barriers use this stack's line-up, HSE06 edges for the channel, and dielectric-dependent PBE0 edges for the vibrating glass. The channel is two mirrored halves, whose backs are capped with hydrogen and face each other across a gap.", "check_against_measurements": {"summary": "Barriers for holes were compared with 18 photoemission values from three groups, mostly of simple oxides on GaN. A change of insulator within one group's values was 0.63 eV off, against 1.03 eV for predicting no change, but among the metal oxides alone it was hardly better than predicting no change. Barriers for electrons failed the same check (1.6 eV off, no better than no change), and oxynitrides, the interface's own dipole and the other properties are unchecked.", "properties": {"barrier for holes": {"bar": "missed, with an error in a change of 0.63 eV, where 0.5 was allowed and predicting no change gives 1.03", "least_change_taken_as_resolved": "0.65 eV"}}, "failed": {"barrier for electrons": "an error in a change of 1.63 eV, against a bar of 0.50 and 1.60 for predicting no change"}}, "known_limit": "Against 12 measured cases on GaN and SiC, ten of this method's conduction edges were within about 0.8 eV, as often high as low. MgO's was about 3 eV too low, and that of an oxide of Al and Ti 1.5 eV too high. So a change in the barrier for electrons between insulators was no better than predicting none.", "caveats": ["By our own rule, a cell is partly crystallised if its cations' strongest Bragg peak is over half a perfect crystal's. Glassy ones have 0.15 to 0.4 of it, and some lie between.", "The hybrid's gaps of these glasses can miss those of real films by about 2 eV either way. Silica's is 9.9 eV against a measured 8.9 (Afanas'ev and Stesmans, 2000), and MgO's barriers on GaN are 2.3 eV for holes and 0.1 for electrons, against a measured 1.2 and 2.8 (Supardan and colleagues, 2019)."], "against_photoemission": "This very pair wasn't compared. In the check's Al₂O₃ on GaN, the insulator's conduction edge over the channel's valence edge is 0.13 eV above the median of 3 series of measurements (whose values span 0.8 eV), and the barrier for holes is within 0.1 eV of the median of 2 series of measurements (whose values span 0.8 eV). Nitrogen moves the valence edge, and this design may miss by another amount.", "quench_ps": 13.8, "partly_crystallised": false, "strongest_bragg_peak_of_the_cations": 0.163, "barriers_ev": {"electrons": 1.782, "holes": 0.142}, "r2scan_gap_at_one_k_point_ev": 0.712, "largest_force_left_ev_angstrom": 0.082, "structure_from_learned_potential": {"lattice_angstrom": [[9.567, 5.524, 0.0], [-9.567, 5.524, 0.0], [0.0, 0.0, 46.719]], "sites_fractional": [["Ga", 0.0026, 0.5053, 0.5972], ["Ga", 0.174, 0.832, 0.599], ["Ga", 0.9991, 0.999, 0.6], ["Ga", 0.1736, 0.3379, 0.5975], ["Ga", 0.3384, 0.6701, 0.6027], ["Ga", 0.3357, 0.1702, 0.6016], ["Ga", 0.5166, 0.5053, 0.6019], ["Ga", 0.662, 0.8362, 0.6018], ["Ga", 0.5064, 0.0087, 0.6029], ["Ga", 0.6732, 0.3347, 0.6035], ["Ga", 0.8395, 0.6756, 0.6011], ["Ga", 0.8404, 0.1676, 0.5981], ["N", 0.1742, 0.6675, 0.5861], ["N", 0.3367, 0.0044, 0.588], ["N", 0.1687, 0.167, 0.5868], ["N", 0.3461, 0.5064, 0.5888], ["N", 0.4958, 0.838, 0.5875], ["N", 0.5053, 0.3335, 0.5879], ["N", 0.6722, 0.6719, 0.5867], ["N", 0.8344, 0.9996, 0.5859], ["N", 0.6733, 0.1704, 0.5872], ["N", 0.8349, 0.5061, 0.5865], ["N", 0.008, 0.8368, 0.5867], ["N", 0.0067, 0.3386, 0.5853], ["Ga", 0.1684, 0.667, 0.5444], ["Ga", 0.3345, 0.001, 0.5455], ["Ga", 0.1669, 0.1656, 0.5448], ["Ga", 0.3365, 0.5024, 0.5455], ["Ga", 0.4995, 0.8344, 0.5457], ["Ga", 0.5012, 0.3334, 0.5457], ["Ga", 0.6675, 0.6674, 0.5453], ["Ga", 0.833, 0.9992, 0.5446], ["Ga", 0.6668, 0.1673, 0.5454], ["Ga", 0.8321, 0.5006, 0.5451], ["Ga", 0.0004, 0.8333, 0.5448], ["Ga", 0.0004, 0.3337, 0.5439], ["N", 0.0, 0.5, 0.5313], ["N", 0.1667, 0.8333, 0.5313], ["N", 0.0, 0.0, 0.5313], ["N", 0.1667, 0.3333, 0.5313], ["N", 0.3333, 0.6667, 0.5313], ["N", 0.3333, 0.1667, 0.5313], ["N", 0.5, 0.5, 0.5313], ["N", 0.6667, 0.8333, 0.5313], ["N", 0.5, 0.0, 0.5313], ["N", 0.6667, 0.3333, 0.5313], ["N", 0.8333, 0.6667, 0.5313], ["N", 0.8333, 0.1667, 0.5313], ["Ga", 0.0, 0.5, 0.4894], ["Ga", 0.1667, 0.8333, 0.4894], ["Ga", 0.0, 0.0, 0.4894], ["Ga", 0.1667, 0.3333, 0.4894], ["Ga", 0.3333, 0.6667, 0.4894], ["Ga", 0.3333, 0.1667, 0.4894], ["Ga", 0.5, 0.5, 0.4894], ["Ga", 0.6667, 0.8333, 0.4894], ["Ga", 0.5, 0.0, 0.4894], ["Ga", 0.6667, 0.3333, 0.4894], ["Ga", 0.8333, 0.6667, 0.4894], ["Ga", 0.8333, 0.1667, 0.4894], ["N", 0.1667, 0.6667, 0.4757], ["N", 0.3333, 1.0, 0.4757], ["N", 0.1667, 0.1667, 0.4757], ["N", 0.3333, 0.5, 0.4757], ["N", 0.5, 0.8333, 0.4757], ["N", 0.5, 0.3333, 0.4757], ["N", 0.6667, 0.6667, 0.4757], ["N", 0.8333, 1.0, 0.4757], ["N", 0.6667, 0.1667, 0.4757], ["N", 0.8333, 0.5, 0.4757], ["N", 0.0, 0.8333, 0.4757], ["N", 1.0, 0.3333, 0.4757], ["Ga", 0.1667, 0.6667, 0.4338], ["Ga", 0.3333, 1.0, 0.4338], ["Ga", 0.1667, 0.1667, 0.4338], ["Ga", 0.3333, 0.5, 0.4338], ["Ga", 0.5, 0.8333, 0.4338], ["Ga", 0.5, 0.3333, 0.4338], ["Ga", 0.6667, 0.6667, 0.4338], ["Ga", 0.8333, 1.0, 0.4338], ["Ga", 0.6667, 0.1667, 0.4338], ["Ga", 0.8333, 0.5, 0.4338], ["Ga", 0.0, 0.8333, 0.4338], ["Ga", 1.0, 0.3333, 0.4338], ["N", 0.0, 0.5, 0.4201], ["N", 0.1667, 0.8333, 0.4201], ["N", 0.0, 0.0, 0.4201], ["N", 0.1667, 0.3333, 0.4201], ["N", 0.3333, 0.6667, 0.4201], ["N", 0.3333, 0.1667, 0.4201], ["N", 0.5, 0.5, 0.4201], ["N", 0.6667, 0.8333, 0.4201], ["N", 0.5, 0.0, 0.4201], ["N", 0.6667, 0.3333, 0.4201], ["N", 0.8333, 0.6667, 0.4201], ["N", 0.8333, 0.1667, 0.4201], ["Ga", 0.0, 0.5, 0.3782], ["Ga", 0.1667, 0.8333, 0.3782], ["Ga", 0.0, 0.0, 0.3782], ["Ga", 0.1667, 0.3333, 0.3782], ["Ga", 0.3333, 0.6667, 0.3782], ["Ga", 0.3333, 0.1667, 0.3782], ["Ga", 0.5, 0.5, 0.3782], ["Ga", 0.6667, 0.8333, 0.3782], ["Ga", 0.5, 0.0, 0.3782], ["Ga", 0.6667, 0.3333, 0.3782], ["Ga", 0.8333, 0.6667, 0.3782], ["Ga", 0.8333, 0.1667, 0.3782], ["N", 0.1667, 0.6667, 0.3645], ["N", 0.3333, 1.0, 0.3645], ["N", 0.1667, 0.1667, 0.3645], ["N", 0.3333, 0.5, 0.3645], ["N", 0.5, 0.8333, 0.3645], ["N", 0.5, 0.3333, 0.3645], ["N", 0.6667, 0.6667, 0.3645], ["N", 0.8333, 1.0, 0.3645], ["N", 0.6667, 0.1667, 0.3645], ["N", 0.8333, 0.5, 0.3645], ["N", 0.0, 0.8333, 0.3645], ["N", 1.0, 0.3333, 0.3645], ["H", 0.3333, 1.0, 0.3427], ["H", 0.1667, 0.1667, 0.3427], ["H", 0.3333, 0.5, 0.3427], ["H", 0.5, 0.8333, 0.3427], ["H", 0.6667, 0.6667, 0.3427], ["H", 0.6667, 0.1667, 0.3427], ["H", 0.8333, 0.5, 0.3427], ["H", 0.0, 0.8333, 0.3427], ["H", 1.0, 0.3333, 0.3427], ["Ga", 0.0012, 0.5033, 0.9973], ["Ga", 0.169, 0.8356, 0.0024], ["Ga", 0.0053, 0.0036, 0.9977], ["Ga", 0.1652, 0.3381, 0.9975], ["Ga", 0.3345, 0.6714, 0.0005], ["Ga", 0.3309, 0.1655, 0.0056], ["Ga", 0.5007, 0.5014, 0.0027], ["Ga", 0.6642, 0.8334, 0.0022], ["Ga", 0.5064, 0.0098, 0.0003], ["Ga", 0.6758, 0.3361, 0.0014], ["Ga", 0.8348, 0.6683, 0.0013], ["Ga", 0.8352, 0.1719, 0.9983], ["N", 0.1659, 0.6661, 0.0135], ["N", 0.3357, 0.0, 0.0156], ["N", 0.1644, 0.1724, 0.0138], ["N", 0.3333, 0.5026, 0.0127], ["N", 0.4992, 0.8361, 0.0147], ["N", 0.5038, 0.335, 0.0143], ["N", 0.6684, 0.6679, 0.0147], ["N", 0.8362, 0.003, 0.0111], ["N", 0.674, 0.1721, 0.0153], ["N", 0.839, 0.505, 0.0141], ["N", 0.0003, 0.8362, 0.0136], ["N", 0.0005, 0.3376, 0.0128], ["Ga", 0.1659, 0.6656, 0.0555], ["Ga", 0.3342, 0.9991, 0.0568], ["Ga", 0.1649, 0.1677, 0.0557], ["Ga", 0.3323, 0.4998, 0.0554], ["Ga", 0.4994, 0.8337, 0.056], ["Ga", 0.5017, 0.3339, 0.0564], ["Ga", 0.6674, 0.667, 0.0564], ["Ga", 0.8346, 0.0015, 0.0547], ["Ga", 0.668, 0.1671, 0.0562], ["Ga", 0.8349, 0.5006, 0.0557], ["Ga", 0.9999, 0.8342, 0.0556], ["Ga", 0.9998, 0.334, 0.0547], ["N", 0.0, 0.5, 0.0693], ["N", 0.1667, 0.8333, 0.0693], ["N", 0.0, 0.0, 0.0693], ["N", 0.1667, 0.3333, 0.0693], ["N", 0.3333, 0.6667, 0.0693], ["N", 0.3333, 0.1667, 0.0693], ["N", 0.5, 0.5, 0.0693], ["N", 0.6667, 0.8333, 0.0693], ["N", 0.5, 0.0, 0.0693], ["N", 0.6667, 0.3333, 0.0693], ["N", 0.8333, 0.6667, 0.0693], ["N", 0.8333, 0.1667, 0.0693], ["Ga", 0.0, 0.5, 0.1112], ["Ga", 0.1667, 0.8333, 0.1112], ["Ga", 0.0, 0.0, 0.1112], ["Ga", 0.1667, 0.3333, 0.1112], ["Ga", 0.3333, 0.6667, 0.1112], ["Ga", 0.3333, 0.1667, 0.1112], ["Ga", 0.5, 0.5, 0.1112], ["Ga", 0.6667, 0.8333, 0.1112], ["Ga", 0.5, 0.0, 0.1112], ["Ga", 0.6667, 0.3333, 0.1112], ["Ga", 0.8333, 0.6667, 0.1112], ["Ga", 0.8333, 0.1667, 0.1112], ["N", 0.1667, 0.6667, 0.1249], ["N", 0.3333, 1.0, 0.1249], ["N", 0.1667, 0.1667, 0.1249], ["N", 0.3333, 0.5, 0.1249], ["N", 0.5, 0.8333, 0.1249], ["N", 0.5, 0.3333, 0.1249], ["N", 0.6667, 0.6667, 0.1249], ["N", 0.8333, 1.0, 0.1249], ["N", 0.6667, 0.1667, 0.1249], ["N", 0.8333, 0.5, 0.1249], ["N", 0.0, 0.8333, 0.1249], ["N", 1.0, 0.3333, 0.1249], ["Ga", 0.1667, 0.6667, 0.1668], ["Ga", 0.3333, 1.0, 0.1668], ["Ga", 0.1667, 0.1667, 0.1668], ["Ga", 0.3333, 0.5, 0.1668], ["Ga", 0.5, 0.8333, 0.1668], ["Ga", 0.5, 0.3333, 0.1668], ["Ga", 0.6667, 0.6667, 0.1668], ["Ga", 0.8333, 1.0, 0.1668], ["Ga", 0.6667, 0.1667, 0.1668], ["Ga", 0.8333, 0.5, 0.1668], ["Ga", 0.0, 0.8333, 0.1668], ["Ga", 1.0, 0.3333, 0.1668], ["N", 0.0, 0.5, 0.1805], ["N", 0.1667, 0.8333, 0.1805], ["N", 0.0, 0.0, 0.1805], ["N", 0.1667, 0.3333, 0.1805], ["N", 0.3333, 0.6667, 0.1805], ["N", 0.3333, 0.1667, 0.1805], ["N", 0.5, 0.5, 0.1805], ["N", 0.6667, 0.8333, 0.1805], ["N", 0.5, 0.0, 0.1805], ["N", 0.6667, 0.3333, 0.1805], ["N", 0.8333, 0.6667, 0.1805], ["N", 0.8333, 0.1667, 0.1805], ["Ga", 0.0, 0.5, 0.2224], ["Ga", 0.1667, 0.8333, 0.2224], ["Ga", 0.0, 0.0, 0.2224], ["Ga", 0.1667, 0.3333, 0.2224], ["Ga", 0.3333, 0.6667, 0.2224], ["Ga", 0.3333, 0.1667, 0.2224], ["Ga", 0.5, 0.5, 0.2224], ["Ga", 0.6667, 0.8333, 0.2224], ["Ga", 0.5, 0.0, 0.2224], ["Ga", 0.6667, 0.3333, 0.2224], ["Ga", 0.8333, 0.6667, 0.2224], ["Ga", 0.8333, 0.1667, 0.2224], ["N", 0.1667, 0.6667, 0.2361], ["N", 0.3333, 1.0, 0.2361], ["N", 0.1667, 0.1667, 0.2361], ["N", 0.3333, 0.5, 0.2361], ["N", 0.5, 0.8333, 0.2361], ["N", 0.5, 0.3333, 0.2361], ["N", 0.6667, 0.6667, 0.2361], ["N", 0.8333, 1.0, 0.2361], ["N", 0.6667, 0.1667, 0.2361], ["N", 0.8333, 0.5, 0.2361], ["N", 0.0, 0.8333, 0.2361], ["N", 1.0, 0.3333, 0.2361], ["H", 0.3333, 1.0, 0.2579], ["H", 0.1667, 0.1667, 0.2579], ["H", 0.3333, 0.5, 0.2579], ["H", 0.5, 0.8333, 0.2579], ["H", 0.6667, 0.6667, 0.2579], ["H", 0.6667, 0.1667, 0.2579], ["H", 0.8333, 0.5, 0.2579], ["H", 0.0, 0.8333, 0.2579], ["H", 1.0, 0.3333, 0.2579], ["N", 0.1016, 0.6731, 0.6975], ["Al", 0.1164, 0.2876, 0.8735], ["O", 0.4049, 0.6656, 0.882], ["O", 0.0457, 0.0086, 0.9592], ["Al", 0.6035, 0.0168, 0.887], ["O", 0.6192, 0.7818, 0.9635], ["Al", 0.8255, 0.5044, 0.9444], ["N", 0.7299, 0.0575, 0.7256], ["N", 0.9899, 0.1295, 0.8539], ["Al", 0.3755, 0.4623, 0.7235], ["N", 0.6894, 0.2007, 0.9022], ["Al", 0.3386, 0.3019, 0.7757], ["O", 0.3292, 0.7419, 0.7741], ["O", 0.5198, 0.6812, 0.8296], ["O", 0.8911, 0.2013, 0.6375], ["N", 0.7166, 0.3583, 0.643], ["Al", 0.0942, 0.0851, 0.83], ["N", 0.2597, 0.4002, 0.8459], ["O", 0.218, 0.2544, 0.8987], ["Al", 0.9895, 0.9889, 0.6953], ["O", 0.1861, 0.849, 0.8602], ["Al", 0.7833, 0.9289, 0.7279], ["Al", 0.8015, 0.2856, 0.818], ["O", 0.7823, 0.5099, 0.6915], ["O", 0.4552, 0.9354, 0.8659], ["Al", 0.2, 0.3739, 0.8064], ["Al", 0.4223, 0.1033, 0.6644], ["Al", 0.6662, 0.1458, 0.7521], ["Sr", 0.0216, 0.88, 0.7685], ["Al", 0.6554, 0.6547, 0.9475], ["N", 0.0073, 0.3211, 0.9008], ["O", 0.1531, 0.7976, 0.6396], ["Al", 0.8179, 0.5788, 0.8223], ["Al", 0.686, 0.3213, 0.6924], ["O", 0.7132, 0.9376, 0.8763], ["Al", 0.597, 0.4089, 0.795], ["O", 0.164, 0.1979, 0.7981], ["Al", 0.1741, 0.6946, 0.9441], ["Sr", 0.34, 0.4777, 0.9217], ["N", 0.9867, 0.9885, 0.6419], ["N", 0.4973, 0.2669, 0.6883], ["Al", 0.2678, 0.5673, 0.7688], ["O", 0.0027, 0.6507, 0.8181], ["O", 0.2364, 0.6474, 0.8433], ["N", 0.7077, 0.6029, 0.7926], ["O", 0.8272, 0.2887, 0.6866], ["Al", 0.3737, 0.3151, 0.8456], ["N", 0.8498, 0.705, 0.6435], ["O", 0.3435, 0.1842, 0.6425], ["Al", 0.0262, 0.1706, 0.6514], ["Al", 0.3635, 0.5919, 0.8469], ["Al", 0.1349, 0.6359, 0.6596], ["O", 0.1184, 0.4664, 0.6798], ["Al", 0.9259, 0.6016, 0.7164], ["Al", 0.3251, 0.1793, 0.8916], ["O", 0.7656, 0.4922, 0.9075], ["Al", 0.1108, 0.2105, 0.727], ["Al", 0.8901, 0.2034, 0.7088], ["Al", 0.9611, 0.3702, 0.7649], ["N", 0.6756, 0.3365, 0.9601], ["Al", 0.1208, 0.8363, 0.8951], ["O", 0.1537, 0.3647, 0.9587], ["Al", 0.1207, 0.8338, 0.8262], ["O", 0.9781, 0.5101, 0.7409], ["N", 0.7638, 0.6471, 0.8513], ["N", 0.0998, 0.4597, 0.7937], ["O", 0.9487, 0.7951, 0.9006], ["Al", 0.4933, 0.3021, 0.7284], ["O", 0.6904, 0.7894, 0.7503], ["O", 0.8063, 0.8709, 0.6922], ["O", 0.5103, 0.484, 0.9617], ["Sr", 0.4479, 0.0944, 0.8299], ["O", 0.9801, 0.016, 0.734], ["N", 0.6414, 0.8313, 0.6406], ["Al", 0.329, 0.8984, 0.7692], ["O", 0.5001, 0.2989, 0.7665], ["N", 0.0253, 0.1664, 0.6898], ["O", 0.851, 0.2091, 0.9573], ["O", 0.2444, 0.1305, 0.8515], ["O", 0.2156, 0.0141, 0.9112], ["O", 0.3405, 0.1623, 0.9658], ["O", 0.8649, 0.6862, 0.7383], ["Al", 0.6129, 0.3246, 0.896], ["O", 0.5097, 0.0236, 0.7706], ["Al", 0.0763, 0.5424, 0.8255], ["N", 0.0017, 0.5216, 0.9548], ["O", 0.8019, 0.6421, 0.9609], ["Al", 0.7333, 0.5249, 0.6549], ["O", 0.4342, 0.3192, 0.8119], ["O", 0.1791, 0.8459, 0.9622], ["O", 0.0037, 0.5045, 0.6372], ["N", 0.7977, 0.2394, 0.7812], ["O", 0.3631, 0.443, 0.6833], ["O", 0.2534, 0.9176, 0.801], ["O", 0.3347, 0.7026, 0.9597], ["Al", 0.2532, 0.4733, 0.6605], ["Al", 0.5842, 0.7715, 0.8918], ["Al", 0.86, 0.2843, 0.8771], ["N", 0.2942, 0.2729, 0.7353], ["O", 0.9342, 0.4, 0.8451], ["Al", 0.007, 0.3545, 0.9401], ["O", 0.2202, 0.8985, 0.7422], ["O", 0.2958, 0.6379, 0.6439], ["O", 0.5553, 0.4882, 0.6422], ["O", 0.1811, 0.3244, 0.6379], ["Al", 0.6815, 0.1787, 0.9441], ["N", 0.1998, 0.7356, 0.9075], ["Sr", 0.9579, 0.0228, 0.9099], ["Al", 0.8696, 0.3414, 0.6506], ["O", 0.5532, 0.8839, 0.9147], ["O", 0.7432, 0.151, 0.8461], ["N", 0.0303, 0.3166, 0.7347], ["Sr", 0.5713, 0.8439, 0.7858], ["Al", 0.7835, 0.6543, 0.8895], ["Sr", 0.5427, 0.9016, 0.6772], ["N", 0.4885, 0.2824, 0.8679], ["Al", 0.6974, 0.6343, 0.752], ["Al", 0.7922, 0.8367, 0.6535], ["Al", 0.1105, 0.5076, 0.716], ["Al", 0.6905, 0.7145, 0.8249], ["Al", 0.4309, 0.3473, 0.6635], ["O", 0.3606, 0.9625, 0.6883], ["O", 0.7176, 0.3887, 0.8178], ["O", 0.0871, 0.91, 0.6876], ["Al", 0.5071, 0.8511, 0.95], ["O", 0.5534, 0.5033, 0.7305], ["O", 0.7616, 0.8983, 0.8182], ["O", 0.2861, 0.5604, 0.7297], ["O", 0.0219, 0.9122, 0.8199], ["N", 0.5475, 0.0204, 0.9619], ["Al", 0.0335, 0.8479, 0.6514], ["N", 0.3476, 0.4706, 0.7813], ["O", 0.646, 0.2675, 0.7293], ["O", 0.5074, 0.0436, 0.6414], ["Al", 0.2035, 0.8619, 0.7057], ["Al", 0.4989, 0.3138, 0.9548], ["Al", 0.2001, 0.009, 0.9491], ["O", 0.4654, 0.2811, 0.9194], ["Al", 0.8088, 0.0234, 0.8445], ["Al", 0.2995, 0.7718, 0.8741], ["N", 0.6442, 0.668, 0.9098]]}, "structure_after_r2scan": {"lattice_angstrom": [[9.567, 5.524, 0.0], [-9.567, 5.524, 0.0], [0.0, 0.0, 46.719]], "sites_fractional": [["Ga", 0.9984, 0.5006, 0.5972], ["Ga", 0.1694, 0.8271, 0.5993], ["Ga", 0.9945, 0.9931, 0.6002], ["Ga", 0.1688, 0.3327, 0.5981], ["Ga", 0.334, 0.6644, 0.6032], ["Ga", 0.3316, 0.1656, 0.6017], ["Ga", 0.5112, 0.4995, 0.6023], ["Ga", 0.6572, 0.8311, 0.6016], ["Ga", 0.5016, 0.0035, 0.6029], ["Ga", 0.669, 0.3298, 0.6032], ["Ga", 0.8341, 0.6694, 0.6011], ["Ga", 0.8364, 0.1631, 0.598], ["N", 0.1706, 0.6631, 0.5862], ["N", 0.3323, 0.9997, 0.5879], ["N", 0.1645, 0.1625, 0.5869], ["N", 0.3413, 0.5011, 0.589], ["N", 0.4908, 0.8331, 0.5874], ["N", 0.5009, 0.3291, 0.5878], ["N", 0.6671, 0.666, 0.5867], ["N", 0.831, 0.9955, 0.5858], ["N", 0.6692, 0.1652, 0.5871], ["N", 0.8313, 0.5016, 0.5863], ["N", 0.0034, 0.8315, 0.5866], ["N", 0.0033, 0.3345, 0.5852], ["Ga", 0.1682, 0.6666, 0.5447], ["Ga", 0.3339, 0.0005, 0.5457], ["Ga", 0.1665, 0.1652, 0.5451], ["Ga", 0.336, 0.5017, 0.5458], ["Ga", 0.4985, 0.8337, 0.5458], ["Ga", 0.5006, 0.333, 0.5459], ["Ga", 0.6667, 0.6666, 0.5454], ["Ga", 0.8326, 0.9989, 0.5447], ["Ga", 0.6663, 0.1667, 0.5455], ["Ga", 0.8318, 0.5003, 0.5451], ["Ga", 0.9999, 0.8327, 0.545], ["Ga", 0.0002, 0.3333, 0.5441], ["N", 0.0, 0.5, 0.5313], ["N", 0.1667, 0.8333, 0.5313], ["N", 0.0, 0.0, 0.5313], ["N", 0.1667, 0.3333, 0.5313], ["N", 0.3333, 0.6667, 0.5313], ["N", 0.3333, 0.1667, 0.5313], ["N", 0.5, 0.5, 0.5313], ["N", 0.6667, 0.8333, 0.5313], ["N", 0.5, 0.0, 0.5313], ["N", 0.6667, 0.3333, 0.5313], ["N", 0.8333, 0.6667, 0.5313], ["N", 0.8333, 0.1667, 0.5313], ["Ga", 0.0, 0.5, 0.4894], ["Ga", 0.1667, 0.8333, 0.4894], ["Ga", 0.0, 0.0, 0.4894], ["Ga", 0.1667, 0.3333, 0.4894], ["Ga", 0.3333, 0.6667, 0.4894], ["Ga", 0.3333, 0.1667, 0.4894], ["Ga", 0.5, 0.5, 0.4894], ["Ga", 0.6667, 0.8333, 0.4894], ["Ga", 0.5, 0.0, 0.4894], ["Ga", 0.6667, 0.3333, 0.4894], ["Ga", 0.8333, 0.6667, 0.4894], ["Ga", 0.8333, 0.1667, 0.4894], ["N", 0.1667, 0.6667, 0.4757], ["N", 0.3333, 1.0, 0.4757], ["N", 0.1667, 0.1667, 0.4757], ["N", 0.3333, 0.5, 0.4757], ["N", 0.5, 0.8333, 0.4757], ["N", 0.5, 0.3333, 0.4757], ["N", 0.6667, 0.6667, 0.4757], ["N", 0.8333, 1.0, 0.4757], ["N", 0.6667, 0.1667, 0.4757], ["N", 0.8333, 0.5, 0.4757], ["N", 0.0, 0.8333, 0.4757], ["N", 1.0, 0.3333, 0.4757], ["Ga", 0.1667, 0.6667, 0.4338], ["Ga", 0.3333, 1.0, 0.4338], ["Ga", 0.1667, 0.1667, 0.4338], ["Ga", 0.3333, 0.5, 0.4338], ["Ga", 0.5, 0.8333, 0.4338], ["Ga", 0.5, 0.3333, 0.4338], ["Ga", 0.6667, 0.6667, 0.4338], ["Ga", 0.8333, 1.0, 0.4338], ["Ga", 0.6667, 0.1667, 0.4338], ["Ga", 0.8333, 0.5, 0.4338], ["Ga", 0.0, 0.8333, 0.4338], ["Ga", 1.0, 0.3333, 0.4338], ["N", 0.0, 0.5, 0.4201], ["N", 0.1667, 0.8333, 0.4201], ["N", 0.0, 0.0, 0.4201], ["N", 0.1667, 0.3333, 0.4201], ["N", 0.3333, 0.6667, 0.4201], ["N", 0.3333, 0.1667, 0.4201], ["N", 0.5, 0.5, 0.4201], ["N", 0.6667, 0.8333, 0.4201], ["N", 0.5, 0.0, 0.4201], ["N", 0.6667, 0.3333, 0.4201], ["N", 0.8333, 0.6667, 0.4201], ["N", 0.8333, 0.1667, 0.4201], ["Ga", 0.0, 0.5, 0.3782], ["Ga", 0.1667, 0.8333, 0.3782], ["Ga", 0.0, 0.0, 0.3782], ["Ga", 0.1667, 0.3333, 0.3782], ["Ga", 0.3333, 0.6667, 0.3782], ["Ga", 0.3333, 0.1667, 0.3782], ["Ga", 0.5, 0.5, 0.3782], ["Ga", 0.6667, 0.8333, 0.3782], ["Ga", 0.5, 0.0, 0.3782], ["Ga", 0.6667, 0.3333, 0.3782], ["Ga", 0.8333, 0.6667, 0.3782], ["Ga", 0.8333, 0.1667, 0.3782], ["N", 0.1667, 0.6667, 0.3645], ["N", 0.3333, 1.0, 0.3645], ["N", 0.1667, 0.1667, 0.3645], ["N", 0.3333, 0.5, 0.3645], ["N", 0.5, 0.8333, 0.3645], ["N", 0.5, 0.3333, 0.3645], ["N", 0.6667, 0.6667, 0.3645], ["N", 0.8333, 1.0, 0.3645], ["N", 0.6667, 0.1667, 0.3645], ["N", 0.8333, 0.5, 0.3645], ["N", 0.0, 0.8333, 0.3645], ["N", 1.0, 0.3333, 0.3645], ["H", 0.3333, 1.0, 0.3427], ["H", 0.1667, 0.1667, 0.3427], ["H", 0.3333, 0.5, 0.3427], ["H", 0.5, 0.8333, 0.3427], ["H", 0.6667, 0.6667, 0.3427], ["H", 0.6667, 0.1667, 0.3427], ["H", 0.8333, 0.5, 0.3427], ["H", 0.0, 0.8333, 0.3427], ["H", 1.0, 0.3333, 0.3427], ["Ga", 0.9981, 0.5013, 0.9967], ["Ga", 0.167, 0.8341, 0.0019], ["Ga", 0.0033, 0.0025, 0.9973], ["Ga", 0.1625, 0.3371, 0.997], ["Ga", 0.3322, 0.67, 0.0002], ["Ga", 0.3286, 0.164, 0.0049], ["Ga", 0.4982, 0.4995, 0.0022], ["Ga", 0.6619, 0.8322, 0.0017], ["Ga", 0.5047, 0.0083, 0.9999], ["Ga", 0.6728, 0.3343, 0.0006], ["Ga", 0.8325, 0.6668, 0.0006], ["Ga", 0.833, 0.1709, 0.9979], ["N", 0.1636, 0.6647, 0.0133], ["N", 0.3336, 0.9989, 0.0153], ["N", 0.1629, 0.1717, 0.0135], ["N", 0.3313, 0.5014, 0.0126], ["N", 0.4974, 0.8346, 0.0146], ["N", 0.5014, 0.3335, 0.0142], ["N", 0.6663, 0.6666, 0.0144], ["N", 0.8342, 0.0019, 0.0109], ["N", 0.6722, 0.171, 0.0151], ["N", 0.8362, 0.5034, 0.0138], ["N", 0.9983, 0.8347, 0.0133], ["N", 0.9983, 0.3363, 0.0127], ["Ga", 0.1655, 0.6654, 0.0553], ["Ga", 0.3341, 0.9991, 0.0565], ["Ga", 0.1647, 0.1678, 0.0554], ["Ga", 0.3319, 0.4997, 0.0552], ["Ga", 0.4992, 0.8336, 0.0558], ["Ga", 0.5014, 0.3336, 0.0562], ["Ga", 0.6672, 0.6668, 0.0561], ["Ga", 0.8343, 0.0015, 0.0545], ["Ga", 0.6679, 0.1671, 0.0559], ["Ga", 0.8346, 0.5004, 0.0554], ["Ga", 0.9995, 0.8339, 0.0554], ["Ga", 0.9995, 0.334, 0.0545], ["N", 0.0, 0.5, 0.0693], ["N", 0.1667, 0.8333, 0.0693], ["N", 0.0, 0.0, 0.0693], ["N", 0.1667, 0.3333, 0.0693], ["N", 0.3333, 0.6667, 0.0693], ["N", 0.3333, 0.1667, 0.0693], ["N", 0.5, 0.5, 0.0693], ["N", 0.6667, 0.8333, 0.0693], ["N", 0.5, 0.0, 0.0693], ["N", 0.6667, 0.3333, 0.0693], ["N", 0.8333, 0.6667, 0.0693], ["N", 0.8333, 0.1667, 0.0693], ["Ga", 0.0, 0.5, 0.1112], ["Ga", 0.1667, 0.8333, 0.1112], ["Ga", 0.0, 0.0, 0.1112], ["Ga", 0.1667, 0.3333, 0.1112], ["Ga", 0.3333, 0.6667, 0.1112], ["Ga", 0.3333, 0.1667, 0.1112], ["Ga", 0.5, 0.5, 0.1112], ["Ga", 0.6667, 0.8333, 0.1112], ["Ga", 0.5, 0.0, 0.1112], ["Ga", 0.6667, 0.3333, 0.1112], ["Ga", 0.8333, 0.6667, 0.1112], ["Ga", 0.8333, 0.1667, 0.1112], ["N", 0.1667, 0.6667, 0.1249], ["N", 0.3333, 1.0, 0.1249], ["N", 0.1667, 0.1667, 0.1249], ["N", 0.3333, 0.5, 0.1249], ["N", 0.5, 0.8333, 0.1249], ["N", 0.5, 0.3333, 0.1249], ["N", 0.6667, 0.6667, 0.1249], ["N", 0.8333, 1.0, 0.1249], ["N", 0.6667, 0.1667, 0.1249], ["N", 0.8333, 0.5, 0.1249], ["N", 0.0, 0.8333, 0.1249], ["N", 1.0, 0.3333, 0.1249], ["Ga", 0.1667, 0.6667, 0.1668], ["Ga", 0.3333, 1.0, 0.1668], ["Ga", 0.1667, 0.1667, 0.1668], ["Ga", 0.3333, 0.5, 0.1668], ["Ga", 0.5, 0.8333, 0.1668], ["Ga", 0.5, 0.3333, 0.1668], ["Ga", 0.6667, 0.6667, 0.1668], ["Ga", 0.8333, 1.0, 0.1668], ["Ga", 0.6667, 0.1667, 0.1668], ["Ga", 0.8333, 0.5, 0.1668], ["Ga", 0.0, 0.8333, 0.1668], ["Ga", 1.0, 0.3333, 0.1668], ["N", 0.0, 0.5, 0.1805], ["N", 0.1667, 0.8333, 0.1805], ["N", 0.0, 0.0, 0.1805], ["N", 0.1667, 0.3333, 0.1805], ["N", 0.3333, 0.6667, 0.1805], ["N", 0.3333, 0.1667, 0.1805], ["N", 0.5, 0.5, 0.1805], ["N", 0.6667, 0.8333, 0.1805], ["N", 0.5, 0.0, 0.1805], ["N", 0.6667, 0.3333, 0.1805], ["N", 0.8333, 0.6667, 0.1805], ["N", 0.8333, 0.1667, 0.1805], ["Ga", 0.0, 0.5, 0.2224], ["Ga", 0.1667, 0.8333, 0.2224], ["Ga", 0.0, 0.0, 0.2224], ["Ga", 0.1667, 0.3333, 0.2224], ["Ga", 0.3333, 0.6667, 0.2224], ["Ga", 0.3333, 0.1667, 0.2224], ["Ga", 0.5, 0.5, 0.2224], ["Ga", 0.6667, 0.8333, 0.2224], ["Ga", 0.5, 0.0, 0.2224], ["Ga", 0.6667, 0.3333, 0.2224], ["Ga", 0.8333, 0.6667, 0.2224], ["Ga", 0.8333, 0.1667, 0.2224], ["N", 0.1667, 0.6667, 0.2361], ["N", 0.3333, 1.0, 0.2361], ["N", 0.1667, 0.1667, 0.2361], ["N", 0.3333, 0.5, 0.2361], ["N", 0.5, 0.8333, 0.2361], ["N", 0.5, 0.3333, 0.2361], ["N", 0.6667, 0.6667, 0.2361], ["N", 0.8333, 1.0, 0.2361], ["N", 0.6667, 0.1667, 0.2361], ["N", 0.8333, 0.5, 0.2361], ["N", 0.0, 0.8333, 0.2361], ["N", 1.0, 0.3333, 0.2361], ["H", 0.3333, 1.0, 0.2579], ["H", 0.1667, 0.1667, 0.2579], ["H", 0.3333, 0.5, 0.2579], ["H", 0.5, 0.8333, 0.2579], ["H", 0.6667, 0.6667, 0.2579], ["H", 0.6667, 0.1667, 0.2579], ["H", 0.8333, 0.5, 0.2579], ["H", 0.0, 0.8333, 0.2579], ["H", 1.0, 0.3333, 0.2579], ["N", 0.0865, 0.659, 0.6971], ["Al", 0.106, 0.279, 0.8725], ["O", 0.398, 0.656, 0.8808], ["O", 0.0413, 0.0053, 0.9588], ["Al", 0.594, 0.0096, 0.8856], ["O", 0.6154, 0.7797, 0.9631], ["Al", 0.8197, 0.5009, 0.9435], ["N", 0.7144, 0.0426, 0.7255], ["N", 0.978, 0.1201, 0.8535], ["Al", 0.357, 0.4455, 0.73], ["N", 0.6804, 0.1928, 0.9017], ["Al", 0.3203, 0.2745, 0.775], ["O", 0.3224, 0.7326, 0.7747], ["O", 0.501, 0.6644, 0.826], ["O", 0.8856, 0.1942, 0.6372], ["N", 0.7095, 0.3496, 0.6425], ["Al", 0.0819, 0.0733, 0.8301], ["N", 0.2485, 0.3895, 0.8444], ["O", 0.2082, 0.2456, 0.8978], ["Al", 0.9755, 0.9743, 0.6957], ["O", 0.1745, 0.8379, 0.8599], ["Al", 0.7674, 0.9131, 0.7276], ["Al", 0.7874, 0.272, 0.8177], ["O", 0.7704, 0.4974, 0.6914], ["O", 0.4445, 0.9251, 0.8649], ["Al", 0.1891, 0.3608, 0.8043], ["Al", 0.4113, 0.091, 0.6646], ["Al", 0.653, 0.1342, 0.7519], ["Sr", 0.0077, 0.8671, 0.7686], ["Al", 0.6495, 0.6509, 0.9471], ["N", 0.9991, 0.3141, 0.9003], ["O", 0.1421, 0.7867, 0.6393], ["Al", 0.8018, 0.5638, 0.8221], ["Al", 0.6754, 0.3088, 0.6928], ["O", 0.7031, 0.928, 0.8759], ["Al", 0.582, 0.3941, 0.7941], ["O", 0.1502, 0.1821, 0.7977], ["Al", 0.169, 0.6904, 0.9438], ["Sr", 0.3337, 0.4684, 0.9204], ["N", 0.9773, 0.9775, 0.6417], ["N", 0.4873, 0.2532, 0.6882], ["Al", 0.2541, 0.5583, 0.7683], ["O", 0.9879, 0.637, 0.8182], ["O", 0.2234, 0.6357, 0.8432], ["N", 0.6945, 0.5883, 0.792], ["O", 0.816, 0.276, 0.6865], ["Al", 0.3626, 0.3048, 0.8451], ["N", 0.8385, 0.6939, 0.6432], ["O", 0.3354, 0.1744, 0.6423], ["Al", 0.0175, 0.16, 0.6517], ["Al", 0.3519, 0.5817, 0.8459], ["Al", 0.1245, 0.6233, 0.6597], ["O", 0.1047, 0.4537, 0.6794], ["Al", 0.9126, 0.5886, 0.7165], ["Al", 0.3147, 0.1698, 0.8904], ["O", 0.7562, 0.4842, 0.9069], ["Al", 0.0969, 0.1947, 0.727], ["Al", 0.8756, 0.1879, 0.7089], ["Al", 0.9483, 0.3556, 0.7646], ["N", 0.6698, 0.3325, 0.9594], ["Al", 0.1125, 0.8266, 0.895], ["O", 0.1487, 0.3617, 0.9582], ["Al", 0.105, 0.8202, 0.8262], ["O", 0.9623, 0.4947, 0.7407], ["N", 0.7454, 0.6326, 0.8508], ["N", 0.0902, 0.45, 0.793], ["O", 0.9397, 0.7843, 0.8998], ["Al", 0.4786, 0.2855, 0.7282], ["O", 0.6725, 0.7726, 0.7497], ["O", 0.7928, 0.8568, 0.6919], ["O", 0.5055, 0.4801, 0.9615], ["Sr", 0.4352, 0.0816, 0.8286], ["O", 0.9628, 0.0003, 0.7341], ["N", 0.6325, 0.824, 0.64], ["Al", 0.3146, 0.8845, 0.7693], ["O", 0.4843, 0.276, 0.7666], ["N", 0.011, 0.1512, 0.6899], ["O", 0.8457, 0.207, 0.9572], ["O", 0.2331, 0.1201, 0.8513], ["O", 0.2079, 0.0061, 0.9107], ["O", 0.3361, 0.1587, 0.9653], ["O", 0.8517, 0.6749, 0.7378], ["Al", 0.603, 0.3159, 0.8951], ["O", 0.4938, 0.0136, 0.77], ["Al", 0.0637, 0.5299, 0.8251], ["N", 0.9964, 0.5181, 0.9544], ["O", 0.7964, 0.6384, 0.9605], ["Al", 0.7214, 0.5132, 0.6551], ["O", 0.4191, 0.3097, 0.8111], ["O", 0.1754, 0.843, 0.9619], ["O", 0.995, 0.4958, 0.6368], ["N", 0.786, 0.2226, 0.7813], ["O", 0.3495, 0.4274, 0.6848], ["O", 0.2368, 0.9038, 0.8007], ["O", 0.3298, 0.6993, 0.9597], ["Al", 0.2449, 0.4617, 0.662], ["Al", 0.5748, 0.7641, 0.8916], ["Al", 0.8503, 0.2747, 0.8769], ["N", 0.2784, 0.2468, 0.7348], ["O", 0.9214, 0.387, 0.8446], ["Al", 0.0016, 0.3496, 0.9394], ["O", 0.2046, 0.8809, 0.7422], ["O", 0.2866, 0.6264, 0.6441], ["O", 0.5439, 0.4763, 0.6425], ["O", 0.1738, 0.3151, 0.6383], ["Al", 0.6754, 0.174, 0.9435], ["N", 0.1926, 0.7267, 0.9071], ["Sr", 0.9479, 0.0108, 0.9084], ["Al", 0.8624, 0.333, 0.6509], ["O", 0.5402, 0.8754, 0.9139], ["O", 0.7287, 0.1374, 0.8462], ["N", 0.0177, 0.3029, 0.7344], ["Sr", 0.5669, 0.8454, 0.7849], ["Al", 0.7727, 0.6449, 0.8887], ["Sr", 0.5236, 0.8803, 0.6771], ["N", 0.4785, 0.2704, 0.8668], ["Al", 0.6838, 0.6199, 0.7517], ["Al", 0.7808, 0.8259, 0.6534], ["Al", 0.0946, 0.4926, 0.7157], ["Al", 0.6735, 0.699, 0.8237], ["Al", 0.4184, 0.3365, 0.6646], ["O", 0.3451, 0.9472, 0.6879], ["O", 0.7021, 0.3735, 0.8172], ["O", 0.0731, 0.8963, 0.6879], ["Al", 0.501, 0.8469, 0.9494], ["O", 0.5386, 0.485, 0.7315], ["O", 0.748, 0.8847, 0.8182], ["O", 0.2709, 0.5523, 0.7293], ["O", 0.0078, 0.9, 0.8202], ["N", 0.5433, 0.0168, 0.9615], ["Al", 0.022, 0.8352, 0.6518], ["N", 0.3268, 0.4465, 0.7756], ["O", 0.6369, 0.2574, 0.7294], ["O", 0.496, 0.0304, 0.6414], ["Al", 0.189, 0.8474, 0.7057], ["Al", 0.4934, 0.3103, 0.9537], ["Al", 0.1952, 0.0054, 0.9485], ["O", 0.4569, 0.2782, 0.9185], ["Al", 0.7972, 0.0118, 0.844], ["Al", 0.2892, 0.7622, 0.8733], ["N", 0.6372, 0.6626, 0.9095]]}, "definitions": "The barrier for holes is the channel's valence edge less the insulator's, and that for electrons is the insulator's conduction edge less the channel's. By our own rule, the glass's valence edge passes over one filled level for every 20 anions, which in oxides usually puts it 0.2 to 0.7 eV under the highest, and with nitrogen can put it further. Its conduction edge passes over up to as many empty levels that are spread over fewer than ten atoms.", "run_times": ["r²SCAN and HSE06 on the channel's crystal (4 atoms): 11 s on 16 vCPUs (Intel Xeon).", "melt, quench and vibrations of the glass with PET-MAD, 6 runs (131 atoms): 1,914 to 2,670 s each on 4 vCPUs (AMD EPYC).", "r²SCAN relaxation of the glass in the DFT code, 6 runs (131 atoms): 128 to 364 s each on 16 vCPUs (Intel Xeon).", "levels of the glass in the DFT code, once with HSE06 and twice with dielectric-dependent PBE0, 6 runs (131 atoms): 288 to 457 s each on 16 vCPUs (Intel Xeon).", "melt and quench of the insulator on the channel with PET-MAD, 10 runs (309 atoms): 590 to 2,014 s each on 16 vCPUs (AMD EPYC, Intel Xeon).", "r²SCAN relaxation of the stack in the DFT code, 10 runs (399 atoms): 454 to 1,066 s each on 16 vCPUs (Intel Xeon)."]}